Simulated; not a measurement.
{"formula": "MgBeTe2", "space_group": "Pmn2_1", "property": "Raman spectrum", "method": {"name": "harmonic modes at Γ, from force constants by displacements in r²SCAN+rVV10, and Born charges and Raman tensors by perturbation theory in r²SCAN, with Placzek's formula for a powder's areas at 532 nm and 300 K, off resonance", "program": "The DFT code, with our own scripts for the modes, their symmetries and their areas", "known_error": "In our tests on 40 insulators, half of 110 measured Raman lines were met within 1.4%, and nine in ten within 7%; the line of largest area was the one that is measured strongest in 8 of 10 crystals (whose spectra we took from memory), and no efficiency was set against a measured one."}, "notes": ["Strongest means of largest area. Widths aren't calculated, and a narrow line may stand taller.", "Only a few kinds of bond are examined in naming a mode's motion, so it may also stretch others.", "Polar modes are given at their transverse frequencies, with only the Raman area that is scattered within about 15 cm⁻¹ of those. Their longitudinal and oblique waves scatter at other frequencies, and are left out of the lines, the total and the shares.", "Stability away from Γ wasn't calculated.", "The values leave out spin–orbit coupling.", "The remaining notes are on the crystal's structure and ground state.", "The gap in r²SCAN+rVV10 is typically 20 to 30% too narrow, by our tests.", "With spin–orbit coupling a gap in r²SCAN+rVV10 is usually too narrow, so it needn't be nearer the real one than the gap without."], "caution": "Some of these results are doubtful; see the notes after them.", "structure": {"cell": {"a": 4.21, "b": 8.663, "c": 6.021}, "sites": [["Mg", "2a", 0, 0.1397, 0], ["Be", "2a", 0, 0.6099, 0.0027], ["Te", "2a", 0, 0.3987, 0.2755], ["Te", "2a", 0, 0.8535, 0.2079]], "relaxed_in": "r²SCAN+rVV10", "starting_structure": "a calculated one from the Alexandria database"}, "values": {"lines_allowed_by_symmetry": 21, "strongest_line_cm-1": 121, "strongest_line_percent_of_area": 39, "strongest_line_efficiency_1e-9_per_cm_per_sr": 250, "total_efficiency_1e-9_per_cm_per_sr": 650, "lines": [{"frequency_cm-1": 48, "symmetry": "A2", "area_percent_of_strongest": null, "kinetic_energy_and_motion": "Te 84%, Mg 16%"}, {"frequency_cm-1": 59, "symmetry": "B1", "area_percent_of_strongest": 6, "kinetic_energy_and_motion": "Te 90%"}, {"frequency_cm-1": 67, "symmetry": "A1", "area_percent_of_strongest": 4, "kinetic_energy_and_motion": "Te 86%"}, {"frequency_cm-1": 86, "symmetry": "A2", "area_percent_of_strongest": 3, "kinetic_energy_and_motion": "Te 94%"}, {"frequency_cm-1": 89, "symmetry": "B2", "area_percent_of_strongest": "<1", "kinetic_energy_and_motion": "Te 89%"}, {"frequency_cm-1": 101, "symmetry": "A1", "area_percent_of_strongest": 2, "kinetic_energy_and_motion": "Te 92%"}, {"frequency_cm-1": 121, "symmetry": "A1", "area_percent_of_strongest": 100, "kinetic_energy_and_motion": "Te 98%"}, {"frequency_cm-1": 123, "symmetry": "B2", "area_percent_of_strongest": "<1", "kinetic_energy_and_motion": "Te 97%"}, {"frequency_cm-1": 142, "symmetry": "B2", "area_percent_of_strongest": "<1", "kinetic_energy_and_motion": "Te 99%"}, {"frequency_cm-1": 246, "symmetry": "A2", "area_percent_of_strongest": "<1", "kinetic_energy_and_motion": "Mg 83%, Te 16%"}, {"frequency_cm-1": 248, "symmetry": "B1", "area_percent_of_strongest": 5, "kinetic_energy_and_motion": "Mg 84%, Te 16%"}, {"frequency_cm-1": 250, "symmetry": "A1", "area_percent_of_strongest": 5, "kinetic_energy_and_motion": "Mg 85%"}, {"frequency_cm-1": 262, "symmetry": "B2", "area_percent_of_strongest": 3, "kinetic_energy_and_motion": "Mg 87%"}, {"frequency_cm-1": 268, "symmetry": "A1", "area_percent_of_strongest": 7, "kinetic_energy_and_motion": "Mg 86%"}, {"frequency_cm-1": 279, "symmetry": "B2", "area_percent_of_strongest": 2, "kinetic_energy_and_motion": "Mg 89%"}, {"frequency_cm-1": 349, "symmetry": "A2", "area_percent_of_strongest": 1, "kinetic_energy_and_motion": "Be 95%; stretches Be–Te"}, {"frequency_cm-1": 382, "symmetry": "B1", "area_percent_of_strongest": 46, "kinetic_energy_and_motion": "Be 94%; stretches Be–Te"}, {"frequency_cm-1": 413, "symmetry": "A1", "area_percent_of_strongest": 12, "kinetic_energy_and_motion": "Be 95%; stretches Be–Te"}, {"frequency_cm-1": 430, "symmetry": "B2", "area_percent_of_strongest": 24, "kinetic_energy_and_motion": "Be 95%; stretches Be–Te"}, {"frequency_cm-1": 435, "symmetry": "A1", "area_percent_of_strongest": 23, "kinetic_energy_and_motion": "Be 95%; stretches Be–Te"}, {"frequency_cm-1": 474, "symmetry": "B2", "area_percent_of_strongest": 13, "kinetic_energy_and_motion": "Be 98%; stretches Be–Te"}], "optical_modes_by_where_symmetry_allows_them": {"Raman": "4A2", "Raman and infrared": "7A1 + 3B1 + 7B2"}, "mean_electronic_permittivity": 5.95}, "ground_state": {"method": "r²SCAN+rVV10", "program": "dft", "energy_above_hull_meV_per_atom": 49, "magnetic_order": "none"}, "notes_on_the_results": {"notes": ["Its lines under 50 cm⁻¹ aren't counted among the strongest, in the shares or in the efficiencies. They lie close to the laser's own line, and their areas go nearly as the inverse square of an unsure frequency. As calculated, and in percent of the strongest line above 50 cm⁻¹, the area is 2 at 48 cm⁻¹.", "In the vibration at 121 cm⁻¹, with the largest move of an atom taken as 0.1 Å, the first-order changes of length include +0.03 to +0.06 Å for Be–Te (2.45 to 2.51 Å long, and changing most at 2.46) and −0.06 to −0.05 Å for Mg–Te (2.74 to 2.79 Å long, and changing most at 2.79).", "For the three strongest lines above 50 cm⁻¹, the sites with at least 15% of the kinetic energy are: Te2 (52%) and Te1 (46%) in the A1 line at 121 cm⁻¹; Be (94%) in the B1 line at 382 cm⁻¹; Be (95%) in the B2 line at 430 cm⁻¹. An element's sites are numbered in the structure's order.", "With a least direct gap of only 2.34 eV in r²SCAN+rVV10, the Raman strengths are rough, and in our test a gap of 1.2 eV gave ZnO the wrong strongest line. They grow fast as a gap narrows, so any error in the gap shows in them, and a laser of 2.33 eV that is near the real gap, or above it, gives other strengths, by resonance."]}, "run_times": {"this_property": ["r²SCAN+rVV10 finite-difference Γ-point phonons with their ground state (8 atoms, 80 k-points): 45 s on 16 vCPUs (AMD EPYC).", "r²SCAN DFPT permittivity and Born charges with their ground state (8 atoms, 80 k-points, further k-points of its own for the field's response): 32 s on 16 vCPUs (AMD EPYC).", "r²SCAN DFPT Raman tensors and χ⁽²⁾ with their ground state (8 atoms, 72 k-points, 270-point k-mesh for the density and further k-points of its own for the field's response): 2.7 min on 16 vCPUs (AMD EPYC).", "Together these used 63 vCPU-minutes."]}}